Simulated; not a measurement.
{"formula": "Ba2Rh2In3", "space_group": "C2/m", "property": "orbital make-up of the electronic states", "method": {"name": "r²SCAN, with Löwdin's projections of the states", "program": "our DFT code", "known_error": "In our tests on 61 crystals, our DFT code and VASP agreed within 0.05 eV on a centre and 1 point on a share nine times in ten, but another choice of orbitals often changes a share by 10 to 60% of itself, and typically moves a centre by 0.1 eV, or by 0.3 for an early metal's d and 0.7 for a metal's p."}, "notes": ["Our DFT code projects the states on free atoms' orbitals, made orthogonal by Löwdin's method, and our own script averages over energy, so counts and shares are approximate.", "A shell's centre is the mean energy of the middle 80% of its filled states, over all its element's atoms, and its marks are the means around their 10% and 90% points. Its count includes its share of the bonds, so a formally empty shell has one too.", "Energies are from the Fermi level, and states are counted down to −12 eV, or −17 for Ba 5p, In 5s and In 5p. A shell may have gaps between its marks, so its centre is a mean and needn't be a level. Weight in a distant band can pull a mark far out, and the centre too.", "Densities of states are of both spins, and are converged to about 5%, except beside narrow peaks and in dips. Those at the Fermi level are averaged over about 0.1 eV, so beside a steep edge they take in its tail.", "The rest of the states lies in shells that aren't named, such as most elements' outer s, or in no orbital, as between the atoms. Most metals' empty p shells aren't projected on, so their neighbours' counts and shares take in part of that weight.", "The empty d shell of Ba is projected on for the shares, and not for the counts.", "The d shell of Ba is wide enough to take in part of the neighbours' states, so its weight at the Fermi level can be too high.", "These states are calculated without spin–orbit coupling, which would split Ba 5p and In 5p."], "structure": {"cell": {"a": 11.587, "b": 4.377, "c": 8.278, "beta": 118.2}, "sites": [["Ba", "4i", 0.3603, 0, 0.2335], ["Rh", "4i", 0.3826, 0, 0.7914], ["In", "2a", 0, 0, 0], ["In", "4i", 0.1492, 0, 0.4385]], "relaxed_in": "r²SCAN", "starting_structure": "a calculated one from the Alexandria database"}, "values": {"filled_shells": {"Ba 5p": {"electrons_per_atom": 5.9, "centre_eV": -13.88, "lower_mark_eV": -14.3, "upper_mark_eV": -13.4}, "Rh 4d": {"electrons_per_atom": 8.6, "centre_eV": -1.93, "lower_mark_eV": -3.2, "upper_mark_eV": -1.0}, "In 5s": {"electrons_per_atom": 1.3, "centre_eV": -5.68, "lower_mark_eV": -7.6, "upper_mark_eV": -2.1}, "In 5p": {"electrons_per_atom": 2.3, "centre_eV": -2.53, "lower_mark_eV": -7.3, "upper_mark_eV": -0.5}}, "states_at_the_fermi_level_per_eV_per_atom": 0.42, "mean_states_per_eV_per_atom_in_ranges_from_the_fermi_level": {"−1.5 to 0 eV": 0.69, "−0.3 to 0 eV": 0.36, "0 to 0.3 eV": 0.5, "0 to 1.5 eV": 0.6}, "shares_at_the_fermi_level_percent": {"In 5p": 37, "Ba 5d": 24, "Rh 4d": 24, "In 5s": 4, "the rest": 10}, "states_at_the_fermi_level_per_eV_per_atom_of_its_element": {"Ba 5d": 0.36, "Rh 4d": 0.35, "In 5s": 0.037, "In 5p": 0.37}}, "ground_state": {"method": "r²SCAN", "program": "our DFT code", "energy_above_hull_meV_per_atom": 12, "magnetic_order": "none"}, "notes_on_the_results": {"notes": ["Within 1.5 eV of the Fermi level the density of states, per eV and atom and averaged over about 0.1 eV, is highest (1.61) at the lower end of that range. Within 1.5 eV of the Fermi level it is lowest (0.35) at −0.15 eV."]}, "run_times": {"this_property": ["Our DFT code, r²SCAN single point with density of states, 2 runs (7 atoms, 9×9×9 k-mesh, 17×17×17 k-mesh for the density of states): 72 to 82 s each on 16 vCPUs (AMD EPYC).", "Of these, the runs added for the analysis of the shells (methods run: r²SCAN) used 19 vCPU-minutes.", "Of these, the runs added for the analysis of the Fermi level (methods run: r²SCAN) used 22 vCPU-minutes.", "A calculation may also rest on runs that weren't added for it."]}}